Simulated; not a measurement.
{"formula": "C16H14N3O4Re", "space_group": "P2_1", "property": "Bader charges", "method": {"name": "r²SCAN+rVV10, with Bader's analysis of the density", "program": "our DFT code", "known_error": "In our tests on over 100 crystals, our DFT code's and VASP's mean charges of an element differed by 0.01 e in the median, and by about 0.3 e at most, in perchlorates, where our DFT code's match a calculation with all the electrons."}, "notes": ["Sites are numbered by element in the order of the structure's list, and are given only where an element's atoms differ by 0.05 e or more.", "A Bader charge is not an oxidation state: in a salt it's usually smaller, and in an alloy it also counts how the atoms share the space.", "Our own script averages the atoms' charges, and gives any maximum of the density on a bond between two like atoms of a non-metal or metalloid to those atoms.", "The values leave out spin–orbit coupling."], "caution": "The crystal's structure or ground state is in some doubt; see the notes after the results.", "structure": {"cell": {"a": 6.615, "b": 14.151, "c": 8.648, "beta": 92.2}, "sites": [["N", "2a", 0.1533, 0, 0.047], ["N", "2a", 0.2012, 0.4274, 0.0378], ["N", "2a", 0.23, 0.8503, 0.6809], ["H", "2a", 0.0669, 0.2224, 0.2825], ["H", "2a", 0.0771, 0.6273, 0.6412], ["H", "2a", 0.0896, 0.8855, 0.3835], ["H", "2a", 0.1338, 0.6749, 0.8279], ["H", "2a", 0.1609, 0.3129, 0.6967], ["H", "2a", 0.2796, 0.7022, 0.4179], ["H", "2a", 0.3898, 0.0884, -0.0033], ["H", "2a", 0.4519, 0.7926, 0.4794], ["H", "2a", 0.4094, 0.9648, 0.4509], ["H", "2a", 0.3679, 0.8026, 0.9482], ["H", "2a", 0.4365, 0.4154, 0.2022], ["H", "2a", 0.4665, 0.6778, 0.5602], ["H", "2a", 0.4879, 0.2467, 0.7948], ["H", "2a", 0.4313, 0.5682, 0.7475], ["Re", "2a", 0.0016, 0.0075, 0.8193], ["C", "2a", 0.0682, 0.9432, 0.1522], ["C", "2a", 0.0843, 0.6922, 0.709], ["C", "2a", 0.1244, 0.3999, 0.8974], ["C", "2a", 0.1057, 0.6307, 0.1462], ["C", "2a", 0.146, 0.4985, 0.3739], ["C", "2a", 0.1586, 0.9299, 0.2987], ["C", "2a", 0.2228, 0.063, 0.7182], ["C", "2a", 0.2232, 0.7629, 0.6397], ["C", "2a", 0.2252, 0.3347, 0.8079], ["C", "2a", 0.3281, 0.0437, 0.0852], ["C", "2a", 0.3391, 0.975, 0.3372], ["C", "2a", 0.3626, 0.7328, 0.5176], ["C", "2a", 0.3788, 0.3916, 0.0899], ["C", "2a", 0.4075, 0.2974, 0.8631], ["C", "2a", 0.426, 0.0328, 0.2281], ["C", "2a", 0.4867, 0.3267, 1.0061], ["O", "2a", 0.1071, 0.8697, 0.802], ["O", "2a", 0.1668, 0.7069, 0.1279], ["O", "2a", 0.2345, 0.4899, 0.4916], ["O", "2a", 0.3644, 0.096, 0.6641]], "relaxed_in": "r²SCAN+rVV10", "starting_structure": "a measured one from the Crystallography Open Database"}, "values": {"mean_charges_e": {"N": -1.11, "H": 0.07, "Re": 1.66, "C": 0.32, "O": -1.12}, "charges_of_unlike_sites_e": {"N1": -1.33, "N2": -1.33, "N3": -0.69, "H1": 0.05, "H2": 0.02, "H3": 0.09, "H4": 0.03, "H5": 0.08, "H6": 0.03, "H7": 0.08, "H8": 0.02, "H9": 0.13, "H10": 0.14, "H11": 0.12, "H12": 0.03, "H13": 0.11, "H14": 0.09, "C1": 0.52, "C2": -0.03, "C3": 0.52, "C4": 0.8, "C5": 0.85, "C6": 0.0, "C7": 0.85, "C8": 0.65, "C9": 0.0, "C10": 0.52, "C11": -0.01, "C12": -0.01, "C13": 0.51, "C14": -0.02, "C15": -0.01, "C16": -0.01, "O1": -0.78, "O2": -1.24, "O3": -1.23, "O4": -1.22}, "mean_basin_volumes_Å3": {"N": 13.0, "H": 6.5, "Re": 13.4, "C": 10.5, "O": 18.0}}, "ground_state": {"method": "r²SCAN+rVV10", "program": "our DFT code", "energy_above_hull_meV_per_atom": 240, "magnetic_order": "none"}, "notes_on_the_results": {"notes": ["The basins leave out 5% of the cell, where the density is under 0.001 electrons per bohr³.", "The remaining notes are on the crystal's structure and ground state.", "Its volume ends 6% smaller than in the measured structure from which it began. The calculation leaves out thermal and zero-point expansion.", "In our tests on crystals of molecules, so narrow a gap in r²SCAN+rVV10 was typically 25 to 40% narrower than HSE06's."]}, "run_times": {"this_property": ["Our DFT code, r²SCAN+rVV10 single point with Bader charges (76 atoms, 48 k-points): 64 s on 16 vCPUs (Intel Xeon)."]}}